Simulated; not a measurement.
{"formula": "KBaB5O9", "space_group": "P2_1/c", "property": "relaxed structure and ground state", "method": {"name": "PBEsol", "program": "dft", "in_general": "The crystal is relaxed with density functional theory in a plane-wave PAW code, using PBEsol, a GGA functional, with spin. DFT starts from a learned potential's guess (PET-MAD or PET-OMat) where that lies near the starting structure, and from the starting structure too where the guess goes far. A few collinear magnetic orders are tried wherever a moment survives, and the relaxation keeps the starting symmetry unless such an order lowers it. All this is at 0 K, for perfectly ordered crystals, without zero-point energy, spin–orbit coupling, a Hubbard U or long-range dispersion forces."}, "values": {"volume_Å3_per_atom": 12.43, "density_g_per_cm3": 3.13, "formation_energy_eV_per_atom": -2.619, "band_gap_eV": 5.12, "least_direct_gap_eV": 5.14, "magnetic_order": "none"}, "structure": {"cell": {"a": 6.676, "b": 14.493, "c": 8.495, "beta": 104.61}, "sites": [["K", "4e", 0.032, 0.0862, 0.3387], ["Ba", "4e", 0.4071, 0.7299, 0.4492], ["B", "4e", 0.047, 0.1541, 0.858], ["B", "4e", 0.0852, 0.2435, 0.6156], ["B", "4e", 0.2942, 0.5612, 0.7282], ["B", "4e", 0.3338, 0.1157, 0.7284], ["B", "4e", 0.4215, 0.5491, 0.1796], ["O", "4e", 0.0065, 0.1856, 0.0122], ["O", "4e", 0.016, 0.73, 0.764], ["O", "4e", 0.0874, 0.5736, 0.6968], ["O", "4e", 0.2476, 0.1883, 0.6014], ["O", "4e", 0.2629, 0.1317, 0.8732], ["O", "4e", 0.2836, 0.0248, 0.6552], ["O", "4e", 0.3618, 0.6375, 0.1582], ["O", "4e", 0.3663, 0.0276, 0.2661], ["O", "4e", 0.4346, 0.6317, 0.7282]], "relaxed_in": "PBEsol", "starting_structure": "a measured one from the Crystallography Open Database", "before_relaxation": {"space_group": "P2_1/c", "cell": {"a": 6.668, "b": 14.511, "c": 8.419, "beta": 105.09}, "sites": [["K", "4e", 0.0321, 0.0855, 0.3367], ["Ba", "4e", 0.4094, 0.7298, 0.4426], ["B", "4e", 0.044, 0.1542, 0.8642], ["B", "4e", 0.084, 0.2439, 0.6209], ["B", "4e", 0.295, 0.5611, 0.7278], ["B", "4e", 0.335, 0.1143, 0.7321], ["B", "4e", 0.42, 0.5474, 0.1748], ["O", "4e", 0.0111, 0.1848, 0.0195], ["O", "4e", 0.0153, 0.7304, 0.7581], ["O", "4e", 0.0897, 0.5746, 0.6933], ["O", "4e", 0.2464, 0.1877, 0.6057], ["O", "4e", 0.2609, 0.1304, 0.878], ["O", "4e", 0.2828, 0.0259, 0.6571], ["O", "4e", 0.362, 0.6354, 0.1487], ["O", "4e", 0.3672, 0.0254, 0.271], ["O", "4e", 0.4356, 0.6317, 0.7207]]}}, "measured": ["Measured at an unlisted temperature: a = 6.668 Å, b = 14.511 Å, c = 8.419 Å and β = 105.09° (Mutailipu et al., Inorganic Chemistry, 2016; COD 4348978). The relaxed volume is 1.1% larger. In the measured cell, the relaxed fractional coordinates put every atom within 0.09 Å of its measured place."], "notes_on_the_results": {"notes": ["Relaxed KBaB₅O₉: space group P2_1/c, 64 atoms in the primitive cell, 12.43 Å³ per atom, 3.13 g/cm³", "Neighbours: K has 8 O at 2.60 to 3.09 Å [1 more O at 3.64 Å]. Ba has 8 O at 2.69 to 2.93 Å [distorted BaO₈ hexagonal bipyramid]. B1 and B4 have 4 O at 1.44 to 1.51 Å. B2, B3 and B5 have 3 O at 1.34 to 1.41 Å. O1 and O2 have 2 B at 1.37 to 1.50 Å (121 to 133° apart), 1 Ba at 2.75 to 2.93 Å and 1 K at 2.80 to 3.09 Å. O3 and O8 have 2 B at 1.35 to 1.47 Å (123 to 133° apart) and 1 K at 2.60 to 2.68 Å. O4 has 2 B at 1.38 and 1.51 Å (121° apart), 1 Ba at 2.72 Å and 1 K at 2.76 Å. O5 has 2 B at 1.44 and 1.45 Å (119° apart) and 1 Ba at 2.73 Å. O6 has 2 B at 1.39 and 1.46 Å (124° apart) and 2 K at 2.66 and 2.93 Å. O7 has 1 B at 1.34 Å, 2 Ba at 2.69 and 2.76 Å and 1 K at 2.74 Å. O9 has 2 B at 1.39 and 1.51 Å (122° apart) and 2 Ba at 2.73 and 2.78 Å. The shortest K–B distance is 3.04 Å, Ba–B 3.22 Å, K–K 3.81 Å and K–Ba 3.91 Å.", "Formation energy: −2.619 eV per atom, from bcc K (space group Im-3m), bcc Ba (space group Im-3m), α-rhombohedral B (space group R-3m) and O₂ molecules.", "Magnetism: no moments survive from a start with parallel spins.", "Band gap (PBEsol): 5.12 eV, indirect, from a point near k = (0.22, 0, 0.22) to Γ. The least direct gap is 5.14 eV, at Γ. Here k is in the reciprocal axes of the conventional cell."]}, "run_times": {"this_calculation": ["The learned potential PET-MAD, first guess at the structure, which DFT may not use (64 atoms): 30 s on 4 vCPUs (AMD EPYC).", "PBEsol single point, 2 runs (64 atoms): 18 s (48 k-points) and 38 s (12 k-points, spin-polarised) on 16 vCPUs.", "PBEsol relaxation (64 atoms, 12 k-points, 6 steps): 13 s on 16 vCPUs (AMD EPYC).", "PBEsol single point with band energies, 2 runs (64 atoms, 12 k-points): 15 s (bands at 25 k-points) and 70 s (bands at 47 k-points) on 16 vCPUs.", "Together these used 43 vCPU-minutes."]}}